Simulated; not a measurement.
{"material": "P4₂/mnm CoGa₃(001) on P6/mmm NbAu₂(11-20)", "family": "joints between two conductors", "design": {"substrate": "NbAu2", "film": "CoGa3", "fit": 1}, "method": "One abrupt interface between two stoichiometric slabs in vacuum, at 0 K, with the film strained to the substrate. Indices are on the axes of each space group's standard setting. Each crystal was relaxed beforehand in r²SCAN+rVV10 in VASP. The learned potential PET-MAD ranked its faces and endings, and with D3 chose the arrangement, and but for magnetic metals and some other magnets set the film's thinning and inner displacements and each slab's far face, which DFT holds as they are. r²SCAN+rVV10 in our DFT code (PAW, 480 eV, dipole correction) relaxed up to 6 Å on each side of the interface, and the same atoms of each slab alone, for up to three pairs of endings. The values are those of the pair with the highest work of separation less the cost of its two cuts, which is the potential's less what the bare slabs gain in DFT.", "check_against_measurements": {"summary": "The works were compared with published values for 30 pairs. The 6 pairs of solid elements, whose values rest on estimated surface energies, were 0.27 J/m² off (root mean square), but the 24 of a metal on a carbide, nitride or boride, mostly measured as liquid drops and then raised by 28% (the median by which the solid metals' calculated surface energies exceed their liquids' measured surface tensions), were 1.3 J/m² too high on average, and their differences hardly beat predicting none (1.15 against 1.26 J/m²). The work functions of 41 faces, nearly all of elements, were 0.31 eV off, and 0.11 eV too low on average. Works between other compounds, and the distance, are unchecked. About a fifth of the library was added after this comparison: most of its magnets, ordered alloys and semimetals, every crystal of over 24 atoms, and those with Pr, Nd or a noble gas.", "properties": {"work of separation": {"bar": "missed, with an error in a change of 1.18 J/m², against a bar of 0.45 and 1.44 for predicting no change", "least_change_taken_as_resolved": "1.45 J/m²"}, "contact potential": {"bar": "missed, with an error in a change of 0.41 eV, against a bar of 0.30 and 0.82 for predicting no change", "least_change_taken_as_resolved": "0.45 eV"}}}, "warnings": ["Nothing tests how far the two crystals would react in time, or whether this interface could be grown. Other faces, endings or oxygen contents can give very different values."], "substrate": {"formula": "NbAu2", "space_group": "P6/mmm", "lattice_lengths_A": [4.65, 4.65, 2.733], "face": "(11-20)", "cells_in_the_ending": 1, "outer_planes_before_relaxing": "NbAu₂, NbAu₂ at 2.3 Å", "on_the_relaxed_bare_face": "each element's outermost atom lies at a depth of 0.0 Å for Au and 0.3 Å for Nb", "bare_work_function_eV": 5.16}, "film": {"formula": "CoGa3", "space_group": "P4_2/mnm", "lattice_lengths_A": [6.161, 6.161, 6.355], "face": "(001)", "cells_in_the_ending": 1, "outer_planes_before_relaxing": "Co₂Ga₂, Ga₄ at 1.6 Å", "on_the_relaxed_bare_face": "each element's outermost atom lies at a depth of 0.0 Å for Ga and 0.4 Å for Co", "note": "The lattice lengths are the unstrained crystal's, and the bare levels the strained film's.", "bare_work_function_eV": 4.73}, "fit": "3 cells of CoGa₃(001) on 5 of NbAu₂(11-20), with [110] along [1-101], in 110.1 Å² and 171 atoms; the film is strained by −0.8% and −2.5% in the plane and +2.1% along its normal", "values": {"work_of_separation_J_per_m2": 3.23, "shortest_distance_across_A": 2.51, "contact_potential_eV": -0.43}, "standard_errors": {"work_of_separation_J_per_m2": 0.04, "contact_potential_eV": 0.19, "shortest_distance_across_A": 0.01}, "definitions": {"work_of_separation_J_per_m2": "The energy to part the interface into two relaxed slabs, with the film still strained.", "shortest_distance_across_A": "The shortest distance between an atom of the substrate and one of the film.", "contact_potential_eV": "The film's work function less the substrate's, on the bare faces that join.", "standard_errors": "Rough allowances for tied endings, a field in a slab, charge in r²SCAN's bands or a semimetal's gap on the k-mesh. They aren't statistical, and leave out the method's own error."}, "search": ["the learned potential PET-MAD, with D3's dispersion, relaxed 30 placings of 3 pairs of endings, and has a work of separation of 3.20 J/m² for this one", "NbAu₂ ends, before relaxing and in one cell of its face, in NbAu₂, NbAu₂ at 2.3 Å", "CoGa₃ ends, before relaxing and in one cell of its face, in Co₂Ga₂, Ga₄ at 1.6 Å"], "other_endings": ["in the same DFT with CoGa₃ ending in Ga₄, Co₂Ga₂ at 1.6 Å, which ranks 0.01 J/m² behind: contact potential −0.81 eV and work of separation 3.16 J/m², with a bare work function of 4.36 eV for CoGa₃ and Ga–Au nearest across (its joined cell's furthest atom, of Ga, moved 0.36 Å)", "in the same DFT with CoGa₃ ending in Ga₂, Co₂Ga₂ at 1.6 Å (the cut goes through a plane of Ga₄, and leaves it partly filled, with Ga₂), which ranks 0.16 J/m² behind: contact potential −1.00 eV and work of separation 2.98 J/m², with a bare work function of 4.16 eV for CoGa₃ and Ga–Au nearest across (its joined cell's furthest atom, of Ga, moved 2.21 Å; less sure, for a rearranged joined cell and a rearranged bare slab)", "another pair of endings ties with the first, in this ranking or in the potential's alone, so its values could have come first"], "bonding": "shortest distance across 2.51 Å (Ga–Au, the film's atom first); contacts within 1.17 times their covalent radii and 0.7 Å of both atoms' shortest: Ga–Au 8.2 per nm² at 2.51–2.71 Å, Co–Nb 6.4 per nm² at 2.55–3.04 Å, Ga–Nb 5.5 per nm² at 2.56–2.92 Å, Co–Au 7.3 per nm² at 2.57–2.76 Å", "structure": {"cell_A": [[2.734, 8.055, 0.0], [-10.934, 8.055, 0.0], [0.0, 0.0, 35.84]], "symbols": "Nb Au Au Nb Au Au Nb Au Au Nb Au Au Nb Au Au Nb Au Au Nb Au Au Nb Au Au Nb Au Au Nb Au Au Nb Au Au Nb Au Au Nb Au Au Nb Au Au Nb Au Au Nb Au Au Nb Au Au Nb Au Au Nb Au Au Nb Au Au Nb Au Au Nb Au Au Nb Au Au Nb Au Au Nb Au Au Ga Ga Ga Ga Co Co Ga Ga Ga Ga Ga Ga Co Co Ga Ga Ga Ga Ga Ga Co Co Ga Ga Ga Ga Ga Ga Co Co Ga Ga Ga Ga Ga Ga Co Co Ga Ga Ga Ga Ga Ga Co Co Ga Ga Ga Ga Ga Ga Co Co Ga Ga Ga Ga Ga Ga Co Co Ga Ga Ga Ga Ga Ga Co Co Ga Ga Ga Ga Ga Ga Co Co Ga Ga Ga Ga Ga Ga Co Co Ga Ga Ga Ga Ga Ga Co Co Ga Ga", "substrate_atoms": 75, "positions_from_the_learned_potential_A": [[-10.93, 8.06, 6.86], [-6.83, 13.52, 6.53], [-6.83, 10.64, 6.52], [-8.2, 12.08, 8.89], [-6.83, 9.41, 9.0], [-6.84, 14.75, 9.0], [-8.2, 16.11, 11.3], [-6.83, 13.42, 11.3], [-6.83, 10.74, 11.3], [-8.2, 12.1, 13.64], [-6.83, 9.39, 13.61], [-6.84, 14.78, 13.58], [-8.19, 8.05, 15.97], [-6.86, 13.5, 15.93], [-6.84, 10.78, 15.94], [-8.2, 8.06, 6.86], [-6.83, 5.47, 6.53], [-4.1, 10.64, 6.52], [-5.47, 12.08, 8.89], [-4.1, 9.41, 9.0], [-6.84, 6.7, 9.0], [-8.2, 8.05, 11.3], [-6.83, 5.37, 11.3], [-4.1, 10.74, 11.3], [-5.48, 12.1, 13.63], [-4.11, 9.36, 13.56], [-6.84, 6.7, 13.61], [-5.38, 8.1, 15.85], [-6.75, 5.49, 16.0], [-4.11, 10.78, 15.87], [-5.47, 8.06, 6.86], [-4.1, 5.47, 6.53], [-1.36, 10.64, 6.52], [-2.74, 12.08, 8.89], [-1.37, 9.41, 9.0], [-4.1, 6.7, 9.0], [-5.47, 8.05, 11.3], [-4.1, 5.37, 11.3], [-1.37, 10.74, 11.3], [-2.74, 12.08, 13.61], [-1.37, 9.41, 13.6], [-4.11, 6.64, 13.62], [-2.79, 8.02, 15.74], [-4.08, 5.5, 16.13], [-1.41, 10.66, 16.01], [0.0, 8.06, 6.86], [1.37, 5.47, 6.53], [-9.56, 10.64, 6.52], [-0.0, 4.03, 8.89], [-9.57, 9.41, 9.0], [1.36, 6.7, 9.0], [-0.0, 8.05, 11.3], [1.37, 5.37, 11.3], [-9.57, 10.74, 11.3], [-0.01, 4.03, 13.63], [-9.56, 9.38, 13.57], [1.37, 6.76, 13.6], [-10.83, 8.1, 15.92], [1.35, 5.37, 15.92], [-9.54, 10.71, 15.87], [-2.73, 8.06, 6.86], [-1.37, 5.47, 6.53], [-1.36, 2.59, 6.52], [-2.74, 4.03, 8.89], [-1.37, 1.36, 9.0], [-1.37, 6.7, 9.0], [-2.73, 8.05, 11.3], [-1.37, 5.37, 11.3], [-1.37, 2.68, 11.3], [-2.73, 4.02, 13.64], [-1.36, 1.4, 13.66], [-1.35, 6.71, 13.59], [-0.07, 8.01, 15.91], [-1.38, 5.36, 15.93], [-1.43, 2.55, 16.11], [-5.12, 10.85, 29.25], [0.02, 5.34, 29.29], [-7.69, 13.53, 29.32], [-8.39, 10.7, 29.29], [-9.3, 12.5, 27.82], [-6.77, 11.73, 27.83], [-6.66, 9.43, 27.61], [0.15, 2.73, 28.13], [-8.53, 10.87, 26.27], [-7.54, 13.36, 26.28], [0.04, 4.94, 26.15], [-5.18, 11.24, 26.14], [-7.1, 14.89, 24.56], [-8.98, 9.34, 24.56], [-6.67, 9.43, 24.56], [0.16, 2.72, 24.56], [-5.2, 11.18, 22.98], [0.05, 5.0, 23.0], [-7.59, 13.36, 22.87], [-8.45, 10.85, 22.85], [-9.3, 12.54, 21.33], [-6.78, 11.69, 21.3], [-6.67, 9.41, 21.27], [0.19, 2.73, 21.3], [-8.42, 10.86, 19.7], [-7.67, 13.4, 19.73], [0.14, 5.1, 19.59], [-5.36, 11.05, 19.46], [-7.12, 14.98, 18.11], [-8.99, 9.29, 18.08], [-6.64, 9.15, 17.96], [0.2, 2.8, 18.08], [-10.59, 8.17, 29.25], [-2.71, 10.71, 29.29], [-2.23, 2.79, 29.32], [-0.19, 8.02, 29.29], [-1.1, 9.81, 27.82], [-1.3, 0.99, 27.83], [1.54, 6.75, 27.61], [-2.58, 8.1, 28.13], [-0.33, 8.18, 26.27], [-2.07, 2.62, 26.28], [-2.7, 10.31, 26.15], [-10.65, 8.55, 26.14], [-1.63, 4.15, 24.56], [-0.78, 6.66, 24.56], [1.53, 6.75, 24.56], [-2.57, 8.09, 24.56], [-10.65, 8.5, 23.0], [-2.69, 10.37, 23.01], [-2.13, 2.64, 22.88], [-0.25, 8.19, 22.9], [-1.1, 9.85, 21.38], [-1.3, 0.98, 21.35], [1.58, 6.76, 21.34], [-2.55, 8.07, 21.33], [-0.21, 8.14, 19.86], [-2.12, 2.65, 19.81], [-2.82, 10.38, 19.81], [-10.7, 8.56, 19.6], [-1.61, 4.26, 18.24], [-0.78, 6.76, 18.08], [1.5, 6.98, 17.94], [-1.93, 8.8, 18.01], [-2.39, 5.48, 29.25], [-8.18, 8.02, 29.29], [-4.96, 8.16, 29.32], [-5.66, 5.33, 29.29], [-6.57, 7.13, 27.82], [-4.03, 6.36, 27.83], [-3.93, 4.06, 27.61], [-5.31, 13.47, 28.13], [-5.8, 5.5, 26.27], [-4.81, 7.99, 26.28], [-8.16, 7.62, 26.15], [-2.45, 5.87, 26.14], [-4.36, 9.52, 24.56], [-3.51, 12.03, 24.56], [-3.94, 4.06, 24.56], [-5.3, 13.46, 24.56], [-2.46, 5.81, 23.0], [-8.14, 7.67, 23.0], [-4.89, 8.0, 22.86], [-5.74, 5.48, 22.86], [-6.57, 7.14, 21.32], [-4.04, 6.34, 21.33], [-3.89, 4.07, 21.3], [-5.31, 13.43, 21.26], [-5.74, 5.45, 19.76], [-4.83, 7.94, 19.73], [-8.14, 7.66, 19.62], [-2.56, 5.99, 19.51], [-4.29, 9.33, 18.02], [-3.58, 11.94, 18.16], [-3.94, 3.95, 18.16], [-5.43, 13.38, 18.08]], "relaxed_positions_A": [[-10.93, 8.06, 6.86], [-6.83, 13.52, 6.53], [-6.83, 10.64, 6.52], [-8.2, 12.08, 8.89], [-6.83, 9.41, 9.0], [-6.84, 14.75, 9.0], [-8.2, 16.11, 11.3], [-6.83, 13.42, 11.3], [-6.83, 10.74, 11.3], [-8.2, 12.1, 13.61], [-6.84, 9.37, 13.61], [-6.82, 14.77, 13.6], [-8.22, 8.03, 16.01], [-6.87, 13.49, 15.95], [-6.81, 10.79, 15.9], [-8.2, 8.06, 6.86], [-6.83, 5.47, 6.53], [-4.1, 10.64, 6.52], [-5.47, 12.08, 8.89], [-4.1, 9.41, 9.0], [-6.84, 6.7, 9.0], [-8.2, 8.05, 11.3], [-6.83, 5.37, 11.3], [-4.1, 10.74, 11.3], [-5.47, 12.1, 13.61], [-4.12, 9.38, 13.59], [-6.82, 6.69, 13.63], [-5.36, 8.06, 15.91], [-6.76, 5.45, 16.01], [-4.09, 10.75, 15.9], [-5.47, 8.06, 6.86], [-4.1, 5.47, 6.53], [-1.36, 10.64, 6.52], [-2.74, 12.08, 8.89], [-1.37, 9.41, 9.0], [-4.1, 6.7, 9.0], [-5.47, 8.05, 11.3], [-4.1, 5.37, 11.3], [-1.37, 10.74, 11.3], [-2.74, 12.07, 13.62], [-1.39, 9.4, 13.61], [-4.08, 6.68, 13.59], [-2.8, 7.98, 15.8], [-4.09, 5.41, 15.99], [-1.38, 10.63, 16.04], [0.0, 8.06, 6.86], [1.37, 5.47, 6.53], [-9.56, 10.64, 6.52], [-0.0, 4.03, 8.89], [-9.57, 9.41, 9.0], [1.36, 6.7, 9.0], [0.0, 8.05, 11.3], [1.37, 5.37, 11.3], [-9.57, 10.74, 11.3], [-0.0, 4.01, 13.62], [-9.57, 9.38, 13.58], [1.39, 6.75, 13.61], [-10.78, 8.11, 15.97], [1.34, 5.34, 15.92], [-9.5, 10.7, 15.89], [-2.73, 8.06, 6.86], [-1.37, 5.47, 6.53], [-1.36, 2.59, 6.52], [-2.74, 4.03, 8.89], [-1.37, 1.36, 9.0], [-1.37, 6.7, 9.0], [-2.73, 8.05, 11.3], [-1.37, 5.37, 11.3], [-1.37, 2.68, 11.3], [-2.72, 4.02, 13.64], [-1.38, 1.38, 13.66], [-1.33, 6.7, 13.6], [-0.06, 8.02, 15.94], [-1.39, 5.38, 15.96], [-1.41, 2.58, 16.09], [-5.13, 10.86, 29.28], [0.02, 5.35, 29.32], [-7.7, 13.54, 29.35], [-8.39, 10.71, 29.33], [-9.31, 12.51, 27.85], [-6.77, 11.74, 27.86], [-6.67, 9.44, 27.64], [0.15, 2.74, 28.16], [-8.53, 10.88, 26.31], [-7.55, 13.37, 26.31], [0.03, 4.95, 26.18], [-5.19, 11.25, 26.17], [-7.1, 14.9, 24.6], [-8.98, 9.35, 24.6], [-6.68, 9.44, 24.6], [0.16, 2.73, 24.6], [-5.2, 11.18, 23.0], [0.06, 5.01, 23.03], [-7.6, 13.38, 22.9], [-8.46, 10.85, 22.88], [-9.29, 12.55, 21.35], [-6.8, 11.7, 21.33], [-6.65, 9.42, 21.27], [0.14, 2.78, 21.3], [-8.46, 10.85, 19.76], [-7.66, 13.43, 19.77], [0.14, 5.1, 19.58], [-5.38, 11.07, 19.47], [-7.12, 14.99, 18.15], [-9.0, 9.3, 18.14], [-6.66, 9.27, 17.96], [0.22, 2.84, 18.08], [-10.6, 8.18, 29.28], [-2.71, 10.72, 29.32], [-2.23, 2.8, 29.35], [-0.19, 8.02, 29.33], [-1.11, 9.82, 27.85], [-1.3, 1.0, 27.86], [1.53, 6.76, 27.64], [-2.59, 8.11, 28.16], [-0.33, 8.19, 26.31], [-2.08, 2.63, 26.31], [-2.7, 10.32, 26.18], [-10.65, 8.56, 26.17], [-1.64, 4.16, 24.6], [-0.78, 6.67, 24.6], [1.52, 6.76, 24.6], [-2.57, 8.1, 24.6], [-10.66, 8.51, 23.02], [-2.68, 10.38, 23.04], [-2.14, 2.65, 22.92], [-0.26, 8.19, 22.92], [-1.1, 9.86, 21.42], [-1.29, 1.0, 21.36], [1.55, 6.77, 21.34], [-2.55, 8.07, 21.32], [-0.24, 8.13, 19.89], [-2.16, 2.63, 19.78], [-2.82, 10.41, 19.84], [-10.72, 8.58, 19.6], [-1.61, 4.27, 18.27], [-0.76, 6.8, 18.07], [1.52, 6.88, 17.97], [-1.91, 8.88, 18.03], [-2.4, 5.49, 29.28], [-8.18, 8.03, 29.32], [-4.96, 8.17, 29.35], [-5.66, 5.34, 29.33], [-6.57, 7.14, 27.85], [-4.04, 6.37, 27.86], [-3.94, 4.07, 27.64], [-5.32, 13.48, 28.16], [-5.8, 5.51, 26.31], [-4.81, 8.0, 26.31], [-8.17, 7.63, 26.18], [-2.45, 5.88, 26.17], [-4.37, 9.53, 24.6], [-3.51, 12.04, 24.6], [-3.94, 4.07, 24.6], [-5.31, 13.47, 24.6], [-2.48, 5.82, 23.03], [-8.14, 7.68, 23.03], [-4.88, 8.03, 22.88], [-5.73, 5.49, 22.89], [-6.58, 7.14, 21.34], [-4.05, 6.35, 21.35], [-3.86, 4.09, 21.28], [-5.31, 13.43, 21.29], [-5.74, 5.44, 19.8], [-4.85, 7.93, 19.73], [-8.1, 7.64, 19.59], [-2.56, 6.01, 19.5], [-4.3, 9.32, 18.04], [-3.58, 11.96, 18.2], [-3.94, 4.05, 18.14], [-5.45, 13.37, 18.09]], "largest_force_eV_per_A": 0.022}, "run_times": ["structure search with the learned potential PET-MAD and D3 (171 atoms): 406 s on 16 vCPUs (Intel Xeon).", "r²SCAN+rVV10 relaxation of a slab in our DFT code, 7 runs (75 to 171 atoms): 66 to 700 s each on 16 vCPUs (AMD EPYC, Intel Xeon).", "r²SCAN+rVV10 single point of a slab in our DFT code, 3 runs (171 atoms): 520 to 756 s each on 60 vCPUs (Intel Xeon).", "r²SCAN+rVV10 single point of a slab in our DFT code, 4 runs (75 to 96 atoms): 132 to 255 s each on 16 vCPUs (AMD EPYC, Intel Xeon)."]}